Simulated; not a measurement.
{"fragment": "cyclo[C(CH3)(SiH2)CHCHCHCH]", "formula": "SiC6H9", "face": "HfSi(210)", "about": "Part of a network of reactions for the thermal atomic layer deposition of HfSi on itself. The slab was cut from the crystal at rev-vdW-DF2's lattice (a = 6.878, b = 3.778, c = 5.234 Å), and is 6.0 Å thick, with its lowest 42% of atoms held and Si outermost. In rev-vdW-DF2 it had the lowest surface energy of 39 endings of 9 low-index faces that aren't polar, each in its smallest cell, at chemical potentials midway between those of the film's equilibria with its two neighbouring solids. In rev-vdW-DF2's tests of this slab with Cl, CO and an adatom, a finer k-mesh than the energies' moved an energy of adsorption by up to 0.004 eV (0.2%), a wider cell (where the site was the same) by 0.009 eV (0.5%), and more held layers by 0.07 eV (4.1%), where the percentages are of those energies' mean size.", "method": "Plane-wave PAW DFT. rev-vdW-DF2 made the structures and vibrations, from starts that learned potentials proposed, and r²SCAN+rVV10, optB88-vdW and RPBE are single points on those structures. optB88-vdW is close kin to rev-vdW-DF2, so their agreement shows little, and RPBE has no dispersion, so it binds large fragments too weakly. A star marks what is adsorbed. Each fragment is alone in its cell on a clean face, where a film that grows is crowded and rough. Energies are electronic, with no zero-point energy unless they say so. The slab is Hf24Si24, with its lowest 20 atoms held, in a cell of 1.07 nm² by 25 Å, with a dipole correction. Its k-mesh is 2×2 shifted for structures and 3×3 for energies, which are extrapolated from a Gaussian smearing of 0.2 eV. Each energy had a search for lower electronic states. rev-vdW-DF2's also tested for a magnet, and the other methods have spin only where it found one. Free molecules and solids were relaxed in rev-vdW-DF2 too, in cells and meshes of their own, and each method has one cutoff for them and the slab. Atoms count as bonded within 1.22 times the sum of their covalent radii plus 0.1 Å, and hollows of different stacking aren't told apart. Wavenumbers are with the slab held still, so by the reduced mass the stretch of a bond to one of its atoms is too low, by up to about half where that atom is much the lighter.", "search": "The learned potential PET-MAD relaxed 112 starts, which were made by docking it at random sites. It then tried 96 changes to the lowest. Another learned potential relaxed 144 more starts. DFT relaxed 5 of the proposed structures.", "known_errors": ["Against 9 binding energies of H, O and small molecules on Ru, Rh and Ir, derived from measurements, the mean absolute error was 0.33 eV (29% of the mean size) in rev-vdW-DF2, 0.49 (43%) in r²SCAN+rVV10, 0.33 (29%) in optB88-vdW and 0.29 (25%) in RPBE. In rev-vdW-DF2, all of them were too strong. RPBE's error is mostly that of NH₃ and two alkanes, which it binds too weakly or not at all. In rev-vdW-DF2, 7 differences between them of over 0.2 eV (0.61 on average) were 25% off, and 100% had the right sign. So rev-vdW-DF2 missed our pass mark (0.2 eV and 25%, with differences under 50% off and 85% right in sign). Trends between faces are barely tested. No measured case had a halogen, a precursor or a large ligand, or was on Mo or a compound.", "A random 75 early fragments were searched again, about three times as hard and from another seed. In rev-vdW-DF2 that found a state over 0.1 eV lower (3% of a mean formation energy) in 6 of them, by at most 0.8 eV. The larger ones among them had had about 50 to 65 starts on PET-MAD, where later ones have 112."], "first_starts_that_became_something_else_on_PET-MAD": {"[CH3][C]12[CH][CH][CH][CH]1[SiH2]2*": 12, "[CH3][C]1([SiH2])[CH]2[CH][CH][CH]21*": 1, "cyclo[C(CH3)(SiH)CHCHCHCH]* + H*": 1, "cyclo[C(CH3)CH(SiH2)CHCHCH]*": 1, "others": 2}, "formation_energy_eV": {"reaction": "6 CH4(g) + SiH4(g) → cyclo[C(CH3)(SiH2)CHCHCHCH]* + 9.5 H2(g)", "rev-vdW-DF2": 4.93, "r²SCAN+rVV10": 5.76, "optB88-vdW": 5.04, "RPBE": 7.43, "range": "2.50 eV, 43% of their mean size (0.83 eV without RPBE)", "signs": "agree"}, "in_rev-vdW-DF2": {"bonded": "Si to 2 Hf and 1 Si; H to 1 Hf; C to 1 Si; C to 2 Hf; C to 1 Hf (×2)", "bonds_to_the_slab_Å": {"Si6–Si(s)": [2.74], "Si6–Hf(s)": [2.74, 3.0], "H7–Hf(s)": [2.1], "C9–Si(s)": [1.94], "C11–Hf(s)": [2.6, 2.69], "C13–Hf(s)": [2.42], "C15–Hf(s)": [2.87]}, "own_bonds_Å": {"C1–C5": 1.54, "C5–Si6": 1.96, "Si6–H7": 1.62, "Si6–H8": 1.51, "C5–C9": 1.54, "C9–C11": 1.53, "C11–C13": 1.45, "C5–C15": 1.52, "C13–C15": 1.39}, "bader_charge_e": -1.44, "bader_charges_e": {"C1": 0.02, "C5": -0.54, "Si6": 1.47, "C9": -0.56, "C11": -0.36, "C13": -0.2, "C15": -0.11}, "work_function_eV": {"clean": 4.4, "with_it": 4.11}, "d_band_centre_of_the_bonded_atoms_when_clean_eV": 1.42, "largest_move_of_a_slab_atom_Å": 0.19, "poses_and_their_eV_above_it_on_the_structures_mesh": [["Si to 2 Hf and 1 Si; H to 1 Hf; C to 1 Si; C to 2 Hf; C to 1 Hf (×2)", 0.0], ["Si to 2 Hf and 1 Si; H to 1 Hf (×2); C to 1 Hf", 0.05], ["Si to 2 Hf and 1 Si; H to 1 Hf; C to 1 Hf", 0.11], ["Si to 2 Hf and 1 Si; H to 1 Hf; C to 1 Hf (×2); C to 1 Hf and 1 Si", 0.11], ["Si to 2 Hf and 1 Si; H to 1 Hf; C to 1 Hf (×3); C to 1 Hf and 1 Si", 0.24]], "structure_Å": "C1 0.00 0.00 4.01; H2 0.99 0.47 4.12; H3 -0.72 0.59 4.59; H4 0.04 -1.01 4.44; C5 -0.40 -0.06 2.52; Si6 -0.30 1.69 1.64; H7 1.32 1.84 1.63; H8 -0.55 2.77 2.66; C9 0.51 -0.97 1.67; H10 1.55 -1.03 2.01; C11 -0.20 -2.32 1.47; H12 0.31 -3.28 1.67; C13 -1.52 -2.11 2.03; H14 -2.29 -2.89 2.10; C15 -1.72 -0.78 2.38; H16 -2.67 -0.40 2.77; Hf(s) -1.42 1.61 -0.86; Hf(s) 1.91 1.88 -0.38; Si(s) 0.33 -0.30 -0.14; Hf(s) 0.92 -3.10 -0.84; Hf(s) -2.00 -1.73 -0.31"}, "run_times": ["a search for a fragment's poses with the learned potential PET-MAD (64 atoms): 454 s on 16 vCPUs (AMD EPYC).", "relaxations with a learned potential, and not DFT (64 atoms): 14 s on one shared H100.", "rev-vdW-DF2 relaxation of a slab, 6 runs (48 to 64 atoms): 69 to 334 s each on 16 vCPUs (AMD EPYC, Intel Xeon).", "rev-vdW-DF2 single point on a slab, with a search for lower electronic states, 4 runs (48 to 64 atoms): 46 to 534 s each on 16 vCPUs (AMD EPYC, Intel Xeon).", "r²SCAN+rVV10 single point on a slab, with a search for lower electronic states, 2 runs (48 to 64 atoms): 94 to 137 s each on 16 vCPUs (AMD EPYC).", "optB88-vdW single point on a slab, with a search for lower electronic states, 2 runs (48 to 64 atoms): 55 s each on 16 vCPUs (Intel Xeon).", "RPBE single point on a slab, with a search for lower electronic states, 2 runs (48 to 64 atoms): 33 to 106 s each on 16 vCPUs (AMD EPYC, Intel Xeon).", "rev-vdW-DF2 force constants of an adsorbate by finite differences in the DFT code, 3 runs (64 atoms): 367 to 607 s each on 16 vCPUs (AMD EPYC, Intel Xeon)."]}